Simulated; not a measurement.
{"formula": "NaGeAsS4", "space_group": "Cmcm", "property": "point defect", "of": {"defect": "Ge vacancy"}, "method": {"name": "r²SCAN+rVV10 supercell at one k-point, searched from several starting structures in PBEsol, corrected for its size, and set against HSE06's band edges", "program": "VASP 6.6.1, with our DFT code for the band edges and the permittivity, and pydefect 0.10.1 for the correction"}, "notes": ["Only the nearest neighbours are listed, so longer bonds may be left out."], "caution": "Some of these results are doubtful; see the notes after them.", "values": {"stable_charges": null, "transition_levels": null, "formation_energy_with_fermi_level_at_valence_band_top_eV": null, "formation_energy_with_fermi_level_in_mid_gap_eV": null}, "structure": {"cell": {"a": 7.273, "b": 10.796, "c": 8.496}, "sites": [["Na", "4a", 0, 0, 0], ["Ge", "4c", 0, 0.3716, 0.25], ["As", "4c", 0, 0.6674, 0.25], ["S", "8f", 0, 0.261, 0.0385], ["S", "8g", 0.2234, 0.519, 0.25]], "relaxed_in": "r²SCAN+rVV10", "starting_structure": "a calculated one from the Alexandria database"}, "ground_state": {"method": "r²SCAN+rVV10", "program": "our DFT code", "energy_above_hull_meV_per_atom": 116, "magnetic_order": "none"}, "notes_on_the_results": {"notes": ["The perfect crystal gains by a distortion that a defect or a carrier set off in another calculation, so it is probably unstable at 0 K, and these numbers are for the undistorted form.", "Charges from +2 to −4 were calculated, in a supercell of 56 atoms whose images lie 11.2 Å apart. There, at one mean-value k-point, away from Γ, VASP relaxed 34 defect structures with PBEsol, and then, with r²SCAN+rVV10, the best at each charge that the defect held. A relaxation stops, often at its first step in the second functional, once it is predicted to gain under 4 meV more in the first or 8 meV in the second, and that gain is counted. One that runs out of steps may have up to 50 meV left. The size correction (after Kumagai and Oba) uses a static permittivity taken as 7 to over 200 by axis. In our DFT code's perturbation theory with r²SCAN a polar vibration is imaginary, at 99i cm⁻¹, so the crystal has no static permittivity of its own, and that vibration is taken as real and very soft.", "The band edges are HSE06's, by our DFT code, 1.7 eV apart. Aligned by the mean electrostatic potential, HSE06's valence-band top lies 0.26 eV below r²SCAN+rVV10's, and its conduction-band bottom 0.34 eV above r²SCAN+rVV10's, whose gap is 1.06 eV with the supercell's settings. Unless it is said below, a deep level stays put while those edges move, so its depth changes by that edge's shift.", "The defect's levels aren't settled, since at a charge of +2, +1, 0, −1, −2 and −3 the whole cell rearranged.", "The study goes on without counting those runs of the defect, so none of the numbers below is settled. That leaves no calculated state at a charge of +2, +1 and −3, though one there may be stable. It may lie far lower, so any formation energy below may be far too high, and any charge beyond those that were calculated is a guess. As the Fermi level rises through the gap, the defect's charge goes from 0 to −2, then −4. (0/−2) lies 0.84 eV above the valence-band top and 0.82 eV below the conduction-band bottom. It takes more than one electron at once (negative U), and there the charge −1 lies 0.46 eV higher. (−2/−4) isn't settled: at a charge of −3, a state that holds its hole may be missing. Whatever that state's energy, the charges −2 and −4 cross 1.15 eV above the valence-band top and 0.51 eV below the conduction-band bottom. The charge of −2 may not be stable at all, since the state at a charge of −3 may lie lower.", "At a charge of −4, its 4 nearest S (at first 2.16 to 2.27 Å away) move by under 0.05 Å on average. At a charge of −2, its 4 nearest S (at first 2.16 to 2.27 Å away) move about 0.2 Å inwards, and two S have formed a bond of 2.09 Å. At a charge of 0, one S atom nearby moves 2.1 Å, into the empty site, and then has 2 S at 2.00 to 2.03 Å.", "Formation energy, not settled: 1.62 eV with the Fermi level in mid-gap (1.62 eV at the valence-band top and −1.05 eV at the conduction-band bottom), under the conditions of growth that favour the defect most, with a chemical potential, counted from the element at 0 K, of −1.23 eV for Ge, in equilibrium with elemental S, solid As₂S₃ from the Materials Project, solid Na₂Ge₂S₅ (structure by analogy) and solid NaAsS₂ from the Materials Project. Under the conditions that favour it least, it costs 0.45 eV more. Where the energy is below zero, the defect would form until it had moved the Fermi level. These energies put the crystal 116 meV per atom above its competing phases of other formulas, so it is taken as level with them, which narrows the chemical potentials' range or fixes them.", "At a charge of −1 the defect can capture an electron from the conduction-band bottom, which frees 1.29 eV. Its luminescence isn't settled, since its levels aren't, so these numbers are only for information. The atoms then move, by 2.1 amu^½ Å in mass-weighted distance, and give 0.33 eV to phonons, so the emission peaks at 0.96 eV. Of that relaxation, 0.23 eV is the correction for the cell's size, mostly for the ions' polarisation beyond it. The motion and its forces are only those within the cell. By the forces that set off that motion, the phonons' mean energy is 39 meV, and so the Huang–Rhys factor is 8.3. That makes the band 0.27 eV wide at half its height in the cold, and 0.33 eV at 300 K. The two states' parabolas cross 0.71 eV up, which is the classical barrier to capture without light. Any error in HSE06's gap passes into these energies. This capture is at the level (−1/−2), 0.37 eV above the valence-band top and 1.29 eV below the conduction-band bottom. That isn't among the levels above, since the state at a charge of −1 misses being stable by 0.46 eV where it comes nearest. In that state, with one unpaired electron and 66% of the atoms' spin on five S, its 4 nearest S (at first 2.16 to 2.27 Å away) move about 0.25 Å inwards, and two S have formed a bond of 2.04 Å.", "At a charge of +2, +1, 0, −1, −2 and −3 at least one starting structure didn't settle, or rearranged the whole cell, and is left out. At a charge of −2 or above, the vacancy's holes can bond the anions around it in many ways. So further starting structures brought those anions together, or moved one towards the empty site. The most promising new structures, if any, were also relaxed in r²SCAN+rVV10, and count where it finds them clearly lower. A still lower one isn't ruled out. Not every starting structure settled in the search for a distortion that traps a hole at a charge of −4, so a lower state at a charge of −3 may have been missed.", "These further numbers aren't settled. States at a charge of +2, +1, 0, −1, −2 and −3 aren't counted, since the whole cell rearranged. If they are counted, then by r²SCAN+rVV10's own states, at +2, +1, 0, −1, −2, −3 and −4, (+2/−2) lies 0.70 eV below the conduction-band bottom, (−3/−4) lies 0.70 eV inside the conduction band, the uncounted state at a charge of +1 misses being stable by 0.67 eV, the uncounted state at a charge of 0 misses being stable by 0.46 eV, the uncounted state at a charge of −1 misses being stable by 1.11 eV and the uncounted state at a charge of −3 misses being stable by 1.03 eV. The formation energy in mid-gap is then −1.63 eV, under the conditions of growth that favour the defect most. At a charge of −3 the search for a trapped hole found one that is bound by 2.50 eV, but its atoms hadn't come to rest.", "The remaining notes are on the crystal's structure and ground state.", "At its size, the gap in r²SCAN+rVV10 is typically 20 to 40% too narrow, by our tests, and can be under half the real one."], "on_the_method": {"known_error": "This sort of defect wasn't checked systematically, but donors' levels deeper than 0.1 eV were 0.4 eV from measured ones on average, and anion vacancies' 0.6 eV; formation energies were 0.5 eV off for Schottky and Frenkel pairs, nearly all in halides, and a like calculation of neutral oxygen vacancies was 0.8 eV off."}}, "run_times": {"this_property": ["Our DFT code, r²SCAN single point, 2 runs (14 atoms): 15 s (32 k-points) and 30 s (128 k-points) on 4 vCPUs (Intel Xeon).", "Our DFT code, r²SCAN single point with band energies (14 atoms, 32 k-points, bands at 47 k-points): 9 s on 16 vCPUs (Intel Xeon).", "Our DFT code, r²SCAN single point with band energies, 3 runs (14 atoms): from 13 s (32 k-points, bands at 10 k-points) to 17 s (64 k-points, bands at 4 k-points) on 4 vCPUs (Intel Xeon), summing to 47 s.", "Our DFT code, HSE06 single point with band energies (14 atoms, 48 k-points, bands at 2 k-points): 1.9 min on 16 vCPUs (Intel Xeon).", "Our DFT code, r²SCAN DFPT Γ-point phonons, permittivity and Born charges with their ground state (14 atoms, 72 k-points, 384-point k-mesh for the density and further k-points of its own for the field's response): 5.8 min on 16 vCPUs (Intel Xeon).", "pydefect, finite-size charge corrections, 52 runs: 2 to 10 s each on 4 vCPUs, summing to 2.8 min.", "Its runs, timed or not, include those on the perfect crystal, and any on an element, but not those behind its hull of competing phases."]}}